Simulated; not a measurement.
{"formula": "Rb3Sc2USe6", "space_group": "C2/m", "property": "magnetic ground state among collinear orders", "method": {"name": "r²SCAN+rVV10", "program": "dft", "known_error": "On compounds of Ce, Yb and the actinides in our tests, it told rightly whether a magnet has a net moment or is an antiferromagnet in 29 of 41, and gave moments to 30 of 43 that have no magnetic order. Its competing phases and elements may have used any of our builds. Put on one zero, their energies agreed within 0.13 meV per atom in nine of ten, but about one magnetic run in fifty ended in another state."}, "notes": ["The moments are spins alone, and a site's is that within a sphere whose radius is about 0.4 of its atom's shortest bond.", "A partly filled 5f shell has several states in r²SCAN, and a calculation can end in one that is up to 0.1 eV per atom above the lowest, with another gap and another ranking of the magnetic orders.", "The moments on uranium are the spins alone, without the orbital moment, which opposes the spin and is usually as large or larger. The real moments on uranium, and their order, may be quite different, or they may vanish.", "r²SCAN puts the filled 5f levels of uranium too high and the empty ones too low, so the real gap may be much wider than r²SCAN's."], "caution": "Some of these results are doubtful; see the notes after them.", "structure": {"cell": {"a": 7.114, "b": 12.321, "c": 8.231, "beta": 106.79}, "sites": [["Rb", "2a", 0, 0, 0], ["Rb", "4g", 0, 0.3371, 0], ["Sc", "4h", 0, 0.1671, 0.5], ["U", "2d", 0, 0.5, 0.5], ["Se", "4i", 0.2127, 0, 0.6912], ["Se", "8j", 0.2399, 0.3245, 0.6928]], "relaxed_in": "r²SCAN+rVV10", "starting_structure": "a calculated one from the Alexandria database"}, "values": {"magnetic_order": "ferromagnetic", "kind_of_order_is_decided_in_this_method": false, "net_moment_μB_per_formula_unit": 3.0, "magnetisation_T": 0.1, "site_moments_μB": {"Sc": 0.05, "U": 2.62}, "list_of_orders": [{"order": "spins opposed in 1/3 of the U–U pairs at 7.11 Å and none at 8.23 Å", "energy_meV_per_magnetic_atom": -0.3}, {"order": "parallel spins", "energy_meV_per_magnetic_atom": 0}, {"order": "spins opposed in 2/3 of the U–U pairs at 7.11 Å and all at 8.23 Å", "energy_meV_per_magnetic_atom": 0.4}, {"order": "spins opposed in 2/3 of the U–U pairs at 7.11 Å and none at 8.23 Å", "energy_meV_per_magnetic_atom": 0.4}]}, "ground_state": {"method": "r²SCAN+rVV10", "program": "dft", "energy_above_hull_meV_per_atom": 12}, "notes_on_the_results": {"notes": ["By their coarse meshes of k-points, the list's energies can be several meV off.", "The magnetic order is undecided, since the lowest states are too close to rank with confidence. One of them has opposed spins and no net moment, and the values are for another.", "This is the lowest state found from eight collinear starts. The list's distances and energies, per U, are from rougher runs with fewer k-points, on the structure relaxed from parallel spins. With the full k-points, and relaxed only where that promised a gain, the best other state lies 0.1 meV per U higher. The gap depends on the order: in r²SCAN+rVV10 and on the same k-points, another state, with opposed spins and no net moment, has a gap of 0.28 eV. The list leaves out further states, from +34 up.", "Its bands and formation energy have no values with spin–orbit coupling, since the further runs for that didn't find the crystal's gap again, even without the coupling.", "The sizes of their spin moments in μB with the coupling, and in brackets without it, are: U 2.46 (2.56), net 2.87 (3.00) per formula unit."]}}